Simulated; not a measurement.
{"step": "MoCp2* → Mo(cyclo[CCHCHCHCH])(Cp)* + H*", "abbreviations": {"Cp": "cyclopentadienyl, C5H5"}, "face": "tetragonal MoSi₂(110)", "about": "Part of a network of reactions for the thermal atomic layer deposition of MoSi2 on itself. The slab was cut from the crystal at rev-vdW-DF2's lattice (a = 3.215, c = 7.867 Å), and is 6.8 Å thick, with its lowest 50% of atoms held and Mo and Si outermost. In rev-vdW-DF2 its surface energy is 8% above that of the lowest face that was tried, (112), at chemical potentials midway between those of the film's equilibria with its two neighbouring solids. In rev-vdW-DF2's tests of this slab with Cl, CO and an adatom, a finer k-mesh than the energies' moved an energy of adsorption by up to 0.005 eV (0.2%), a wider cell (where the site was the same) by 0.007 eV (0.3%), and more held layers by 0.04 eV (2.1%), where the percentages are of those energies' mean size. The film is taken to be this form of the crystal, though it may grow in another, or be amorphous.", "method": "Plane-wave PAW DFT in our DFT code. rev-vdW-DF2 made the structures and vibrations, from starts that learned potentials proposed, and r²SCAN+rVV10, optB88-vdW and RPBE are single points on those structures. optB88-vdW is close kin to rev-vdW-DF2, so their agreement shows little, and RPBE has no dispersion, so it binds large fragments too weakly. A star marks what is adsorbed. Each fragment is alone in its cell on a clean face, where a film that grows is crowded and rough. Energies are electronic, with no zero-point energy unless they say so. The slab is Mo36Si72, with its lowest 54 atoms held, in a cell of 1.61 nm² by 25 Å, with a dipole correction. Its k-mesh is 2×2 shifted for structures and 3×3 shifted for energies, which are extrapolated from a Gaussian smearing of 0.2 eV. Each energy had a search for lower electronic states. rev-vdW-DF2's also tested for a magnet, and the other methods have spin only where it found one. Wavenumbers are with the slab held still, so by the reduced mass the stretch of a bond to one of its atoms is too low, by up to about half where that atom is much the lighter. Reactants and products are each at their lowest found, and apart, from runs that aren't among those timed here. Atoms count as bonded within 1.22 times the sum of their covalent radii plus 0.1 Å, and hollows of different stacking aren't told apart.", "search": "The learned potential PET-MAD began 18 scans and 40 guesses with the bonds half made, and refined the lowest, which it also tried at 24 other places. Another learned potential climbed from 32 copies of the lowest tops. DFT tried 1 of the lowest paths, and a lower one may exist. Moves between sites and conformers are taken to be faster than the step. One calculator jumped between all these structures, which is the likely cause of any warning on its trajectory's energy.", "known_errors": ["Against 15 barriers of small molecules on Ru, Rh, Ir and NiAl, derived from measurements (three are those of functionals that match molecular beams, one of them RPBE), the mean absolute error was 0.41 eV (46% of the mean size) in rev-vdW-DF2, 0.50 (55%) in r²SCAN+rVV10, 0.35 (39%) in optB88-vdW and 0.16 (18%) in RPBE. On average rev-vdW-DF2 put the 7 from the gas 0.56 eV (77%) too low, the 5 splittings on the surface 0.29 eV (31%) too low and the 3 recombinations 0.28 eV (22%) too high. In rev-vdW-DF2, 29 differences between them of over 0.2 eV (0.87 on average) were 58% off, and 86% had the right sign. So rev-vdW-DF2 missed our pass mark (0.2 eV and 25%, with differences under 50% off and 85% right in sign). RPBE met it. Trends between faces are barely tested. No measured case had a halogen, a precursor or a large ligand, or was on Mo or a silicide.", "In all 26 whole reactions that were checked against tabulated enthalpies (of metal halides, carbonyls and RuO₄), all four methods put the way from the gaseous precursor to the film too far uphill, by a mean 1.6 to 1.9 eV a molecule (47% to 57% of the mean size). Their spread doesn't show this error, and how it's shared among the steps is unknown.", "A random 162 steps were searched again on PET-MAD alone, about three times as hard and from another seed. In rev-vdW-DF2 its top was over 0.1 eV lower (about 14% of a typical barrier) in 24, and that much higher in 11. Only 10 of the lower ones were converged saddles that lead to the products, and those were at most 0.5 eV lower.", "As a test of the program alone, VASP made r²SCAN+rVV10 single points on the same structures for 1099 steps of smaller fragments without spin. Its barriers differed from our DFT code's by a mean 0.004 eV (0.6% of their mean size), and by at most 0.03."], "outcome": "The top is a saddle that was converged on DFT's forces, with a negative curvature along its mode. DFT relaxations from its two sides gave the structures before and after it. Those could stop at 0.05 eV/Å, so either may be a shelf and no true minimum.", "top_above_the_reactants_eV": {"rev-vdW-DF2": 0.38, "r²SCAN+rVV10": 0.4, "optB88-vdW": 0.41, "RPBE": 0.45, "range": "0.07 eV, 17% of their mean size (0.03 eV without RPBE)"}, "reaction_energy_eV": {"rev-vdW-DF2": -0.26, "r²SCAN+rVV10": -0.21, "optB88-vdW": -0.2, "RPBE": -0.03, "range": "0.23 eV, 131% of their mean size (0.06 eV without RPBE)", "signs": "too near zero to tell"}, "rates": {"about": "By transition-state theory, at kT/h over the highest in free energy of the top and the two sides, with no tunnelling, diffusion or count of equivalent paths. Where two fragments meet, a constant is per site, and is to be multiplied by both coverages. The adsorbate's atoms vibrate harmonically on a rigid slab, with imaginary modes and those under 50 cm⁻¹ raised to that, which understates the entropy of what is loosely bound.", "°C": [200, 300, 400], "forward": {"rev-vdW-DF2_zero_point_change_to_the_top_eV": -0.12, "rev-vdW-DF2_prefactor_over_the_top_at_300_°C_per_s": "7.2e+12", "log10_rate_constant_per_s": {"rev-vdW-DF2": [9.9, 10.5, 10.9], "r²SCAN+rVV10": [9.8, 10.4, 10.8], "optB88-vdW": [9.7, 10.3, 10.7], "RPBE": [9.3, 9.9, 10.4], "range": [0.6, 0.6, 0.5], "range_without_RPBE": [0.2, 0.2, 0.2]}}, "backward": {"rev-vdW-DF2_zero_point_change_to_the_top_eV": -0.05, "rev-vdW-DF2_prefactor_over_the_top_at_300_°C_per_s": "3.4e+12", "log10_rate_constant_per_s": {"rev-vdW-DF2": [6.2, 7.3, 8.1], "r²SCAN+rVV10": [6.6, 7.6, 8.4], "optB88-vdW": [6.6, 7.6, 8.4], "RPBE": [8.0, 8.8, 9.3], "range": [1.8, 1.5, 1.2], "range_without_RPBE": [0.4, 0.3, 0.3]}}}, "in_rev-vdW-DF2": {"apart": {"MoCp2*": "Mo to 2 Mo and 2 Si; C to 1 Mo (×2); H to 1 Mo (×2)", "Mo(cyclo[CCHCHCHCH])(Cp)*": "Mo to 2 Mo and 2 Si; C to 1 Mo and 1 Si; C to 1 Mo (×4)", "H*": "H to 1 Mo"}, "along_the_path": {"before": {"eV_against_the_top_on_the_structures_mesh": -0.27, "parting_C20–H21_Å": 1.17, "bonded": "Mo to 2 Mo and 2 Si; C to 1 Mo (×2); H to 1 Mo (×2)"}, "top": {"eV_against_the_top_on_the_structures_mesh": 0.0, "parting_C20–H21_Å": 1.61, "bonded": "Mo to 2 Mo and 2 Si; C to 1 Mo (×2); H to 1 Mo; H to 1 Mo and 1 Si"}, "after": {"eV_against_the_top_on_the_structures_mesh": -0.04, "parting_C20–H21_Å": 1.98, "bonded": "Mo to 2 Mo and 2 Si; C to 1 Mo (×2); H to 1 Mo; H to 1 Mo and 1 Si"}}, "at_the_top": {"bonds_to_the_slab_Å": {"Mo1–Si(s)": [2.45, 2.45], "Mo1–Mo(s)": [3.03, 3.14], "C8–Mo(s)": [2.4], "H9–Mo(s)": [2.0], "C20–Mo(s)": [2.2], "H21–Mo(s)": [1.78], "H21–Si(s)": [1.86]}, "own_bonds_Å": {"Mo1–C2": 2.42, "Mo1–C4": 2.41, "C2–C4": 1.41, "Mo1–C6": 2.31, "C4–C6": 1.42, "Mo1–C8": 2.27, "C6–C8": 1.44, "Mo1–C10": 2.32, "C2–C10": 1.42, "C8–C10": 1.45, "Mo1–C12": 2.58, "C12–C14": 1.44, "C14–C16": 1.38, "Mo1–C18": 2.5, "C16–C18": 1.44, "Mo1–C20": 2.17, "C12–C20": 1.44, "C18–C20": 1.44}, "bader_charge_e": -0.52, "bader_charges_e": {"Mo1": 0.88, "C2": -0.09, "C4": -0.1, "C6": -0.13, "C8": -0.28, "C10": -0.13, "C12": -0.13, "C14": -0.05, "C16": -0.05, "C18": -0.15, "C20": -0.45}, "work_function_eV": {"clean": 4.45, "with_it": 4.01}, "d_band_centre_of_the_bonded_atoms_when_clean_eV": -0.11, "largest_move_of_a_slab_atom_Å": 0.28, "wavenumbers_cm-1": "623i 66 72 79 144 160 169 170 196 206 215 237 301 345 355 384 571 589 592 625 651 718 746 772 785 795 803 811 819 827 842 863 877 898 973 1002 1019 1027 1040 1052 1094 1111 1139 1172 1196 1282 1297 1303 1352 1356 1397 1407 1455 1615 2509 3084 3100 3109 3124 3124 3131 3152 3165", "structure_Å": "Mo1 0.00 0.00 2.09; C2 -0.99 0.65 4.20; H3 -0.48 1.29 4.91; C4 -0.93 -0.76 4.18; H5 -0.36 -1.38 4.87; C6 -1.68 -1.24 3.07; H7 -1.88 -2.28 2.82; C8 -2.24 -0.09 2.40; H9 -3.21 -0.14 1.81; C10 -1.78 1.09 3.10; H11 -2.05 2.11 2.87; C12 2.15 -1.01 3.09; H13 2.29 -2.05 2.78; C14 2.19 -0.54 4.45; H15 2.26 -1.17 5.34; C16 2.06 0.84 4.44; H17 2.02 1.49 5.30; C18 1.93 1.26 3.07; H19 1.94 2.30 2.73; C20 2.16 0.12 2.21; H21 3.34 0.65 1.25; Si(s) -0.06 1.54 0.18; Si(s) -0.05 -1.54 0.19; Mo(s) 2.21 0.05 0.02; Mo(s) -2.35 -0.04 0.01; Si(s) 4.50 1.37 -0.02"}}, "notes": ["Whatever has over nine atoms other than H is in a wider cell than the rest. Each energy is taken against its own cell's clean slab."], "doubts": ["Some of these results are doubtful; see the notes after them."], "notes_on_the_results": {"doubts": ["Mo(cyclo[CCHCHCHCH])(Cp)* has a ring that lies on the slab, and holds its Mo by only one carbon, so it's well on the way to splitting."]}, "run_times": ["a search for a fragment's poses with the learned potential PET-MAD (129 atoms): 1,149 s on 16 vCPUs (AMD EPYC).", "a search for a step's saddles with the learned potential PET-MAD (129 atoms): 1,115 s on 16 vCPUs (Intel Xeon).", "rev-vdW-DF2 search for a saddle and its ends in our DFT code, with the learned potential PET-MAD choosing the steps (129 atoms): 1,356 s on 16 vCPUs (Intel Xeon).", "rev-vdW-DF2 relaxation of a slab in our DFT code (108 atoms): 53 s on 16 vCPUs (Intel Xeon).", "rev-vdW-DF2 single point on a slab in our DFT code, with a search for lower electronic states, 3 runs (108 to 129 atoms): 39 to 999 s each on 16 vCPUs (AMD EPYC, Intel Xeon).", "r²SCAN+rVV10 single point on a slab in our DFT code, with a search for lower electronic states, 2 runs (108 to 129 atoms): 594 to 1,154 s each on 16 vCPUs (Intel Xeon).", "optB88-vdW single point on a slab in our DFT code, with a search for lower electronic states, 2 runs (108 to 129 atoms): 76 to 310 s each on 16 vCPUs (AMD EPYC, Intel Xeon).", "RPBE single point on a slab in our DFT code, with a search for lower electronic states, 2 runs (108 to 129 atoms): 95 to 110 s each on 16 vCPUs (Intel Xeon).", "searches for saddles and their ends with a learned potential, and not DFT (129 atoms): 28 s on one shared H100.", "rev-vdW-DF2 force constants of an adsorbate by finite differences in our DFT code, 4 runs (129 atoms): 966 to 2,075 s each on 16 vCPUs (AMD EPYC, Intel Xeon)."]}